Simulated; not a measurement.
{"step": "BHF* → BF* + H*", "face": "Rh(211)", "about": "Part of a network of reactions for the thermal atomic layer deposition of Rh on itself. The slab was cut from the crystal at rev-vdW-DF2's lattice (a = 3.811 Å), and is 8.4 Å thick, with its lowest 50% of atoms held. It has (111) terraces three atoms wide, between (100) steps. In rev-vdW-DF2's tests of this slab with Cl, CO and an adatom, a finer k-mesh than the energies' moved an energy of adsorption by up to 0.02 eV (1.3%), a wider cell (where the site was the same) by 0.006 eV (0.4%), and more held layers by 0.03 eV (1.7%), where the percentages are of those energies' mean size. The clean slab has no moment in rev-vdW-DF2, but r²SCAN+rVV10 has a magnetic state that is 2 meV an atom lower, which isn't used.", "method": "Plane-wave PAW DFT in our DFT code. rev-vdW-DF2 made the structures and vibrations, from starts that learned potentials proposed, and r²SCAN+rVV10, optB88-vdW and RPBE are single points on those structures. optB88-vdW is close kin to rev-vdW-DF2, so their agreement shows little, and RPBE has no dispersion, so it binds large fragments too weakly. A star marks what is adsorbed. Each fragment is alone in its cell on a clean face, where a film that grows is crowded and rough. Energies are electronic, with no zero-point energy unless they say so. The slab is Rh72, with its lowest 36 atoms held, in a cell of 1.07 nm² by 25 Å, with a dipole correction. Its k-mesh is 2×2 shifted for structures and 3×3 for energies, which are extrapolated from a Gaussian smearing of 0.2 eV. Each energy had a search for lower electronic states. rev-vdW-DF2's also tested for a magnet, and the other methods have spin only where it found one. Wavenumbers are with the slab held still, so by the reduced mass the stretch of a bond to one of its atoms is too low, by up to about half where that atom is much the lighter. Reactants and products are each at their lowest found, and apart, from runs that aren't among those timed here. Atoms count as bonded within 1.22 times the sum of their covalent radii plus 0.1 Å, and hollows of different stacking aren't told apart.", "search": "The learned potential PET-MAD began 18 scans and 40 guesses with the bonds half made, and refined the lowest, which it also tried at 24 other places. Another learned potential climbed from 32 copies of the lowest tops. DFT tried 2 of the lowest paths, and a lower one may exist. Moves between sites and conformers are taken to be faster than the step. One calculator jumped between all these structures, which is the likely cause of any warning on its trajectory's energy.", "known_errors": ["Against 15 barriers of small molecules on Ru, Rh, Ir and NiAl, derived from measurements (three are those of functionals that match molecular beams, one of them RPBE), the mean absolute error was 0.41 eV (46% of the mean size) in rev-vdW-DF2, 0.50 (55%) in r²SCAN+rVV10, 0.35 (39%) in optB88-vdW and 0.16 (18%) in RPBE. On average rev-vdW-DF2 put the 7 from the gas 0.56 eV (77%) too low, the 5 splittings on the surface 0.29 eV (31%) too low and the 3 recombinations 0.28 eV (22%) too high. In rev-vdW-DF2, 29 differences between them of over 0.2 eV (0.87 on average) were 58% off, and 86% had the right sign. So rev-vdW-DF2 missed our pass mark (0.2 eV and 25%, with differences under 50% off and 85% right in sign). RPBE met it. Trends between faces are barely tested. No measured case had a halogen, a precursor or a large ligand, or was on Mo or a silicide.", "A random 162 steps were searched again on PET-MAD alone, about three times as hard and from another seed. In rev-vdW-DF2 its top was over 0.1 eV lower (about 14% of a typical barrier) in 24, and that much higher in 11. Only 10 of the lower ones were converged saddles that lead to the products, and those were at most 0.5 eV lower.", "As a test of the program alone, VASP made r²SCAN+rVV10 single points on the same structures for 1099 steps of smaller fragments without spin. Its barriers differed from our DFT code's by a mean 0.004 eV (0.6% of their mean size), and by at most 0.03."], "outcome": "The top is a saddle that was converged on DFT's forces, with a negative curvature along its mode. DFT relaxations from its two sides gave the structures before and after it. Those could stop at 0.05 eV/Å, so either may be a shelf and no true minimum. The saddle's mode hardly changes the reacting B–H distance, so it's mainly another motion, such as a turn, a slide or an approach to the slab.", "top_above_the_reactants_eV": {"rev-vdW-DF2": 0.02, "r²SCAN+rVV10": 0.03, "optB88-vdW": 0.02, "RPBE": 0.0, "range": "0.03 eV, of values near zero (0.01 eV without RPBE)"}, "reaction_energy_eV": {"rev-vdW-DF2": -1.5, "r²SCAN+rVV10": -1.72, "optB88-vdW": -1.34, "RPBE": -1.31, "range": "0.41 eV, 28% of their mean size (0.38 eV without RPBE)", "signs": "agree"}, "rates": {"about": "By transition-state theory, at kT/h over the highest in free energy of the top and the two sides, with no tunnelling, diffusion or count of equivalent paths. Where two fragments meet, a constant is per site, and is to be multiplied by both coverages. The adsorbate's atoms vibrate harmonically on a rigid slab, with imaginary modes and those under 50 cm⁻¹ raised to that, which understates the entropy of what is loosely bound.", "°C": [200, 300, 400], "forward": {"rev-vdW-DF2_zero_point_change_to_the_top_eV": -0.02, "rev-vdW-DF2_prefactor_over_the_top_at_300_°C_per_s": "3.5e+12", "log10_rate_constant_per_s": {"rev-vdW-DF2": [12.5, 12.5, 12.6], "r²SCAN+rVV10": [12.4, 12.5, 12.5], "optB88-vdW": [12.5, 12.5, 12.6], "RPBE": [12.7, 12.7, 12.7], "range": [0.3, 0.2, 0.2], "range_without_RPBE": [0.1, 0.0, 0.1]}}, "backward": {"rev-vdW-DF2_zero_point_change_to_the_top_eV": 0.03, "rev-vdW-DF2_prefactor_over_the_top_at_300_°C_per_s": "2.3e+13", "log10_rate_constant_per_s": {"rev-vdW-DF2": [-3.2, -0.3, 1.8], "r²SCAN+rVV10": [-5.7, -2.3, 0.0], "optB88-vdW": [-1.5, 1.1, 3.0], "RPBE": [-1.0, 1.6, 3.3], "range": [4.7, 3.9, 3.3], "range_without_RPBE": [4.2, 3.4, 3.0]}}}, "in_rev-vdW-DF2": {"apart": {"BHF*": "B to 2 Rh", "BF*": "B to 4 Rh", "H*": "H to 2 Rh"}, "along_the_path": {"before": {"eV_against_the_top_on_the_structures_mesh": -0.01, "parting_B1–H2_Å": 1.22, "bonded": "B to 2 Rh"}, "top": {"eV_against_the_top_on_the_structures_mesh": 0.0, "parting_B1–H2_Å": 1.23, "bonded": "B to 2 Rh"}, "after": {"eV_against_the_top_on_the_structures_mesh": -1.2, "parting_B1–H2_Å": 3.02, "bonded": "B to 3 Rh; H to 2 Rh"}}, "at_the_top": {"bonds_to_the_slab_Å": {"B1–Rh(s)": [2.12, 2.18]}, "own_bonds_Å": {"B1–H2": 1.23, "B1–F3": 1.34}, "bader_charge_e": 0.05, "bader_charges_e": {"B1": 1.38, "H2": -0.52, "F3": -0.82}, "work_function_eV": {"clean": 5.15, "with_it": 5.49}, "d_band_centre_of_the_bonded_atoms_when_clean_eV": -1.6, "largest_move_of_a_slab_atom_Å": 0.06, "wavenumbers_cm-1": "166i 37 108 203 285 440 914 1150 2345", "structure_Å": "B1 0.00 0.00 1.65; H2 1.02 0.68 1.78; F3 -0.60 -0.47 2.76; Rh(s) -1.32 0.38 0.04; Rh(s) 0.74 -1.30 0.06"}}, "run_times": ["a search for a fragment's poses with the learned potential PET-MAD (75 atoms): 202 s on 16 vCPUs (AMD EPYC).", "a search for a step's saddles with the learned potential PET-MAD (75 atoms): 1,541 s on 16 vCPUs (Intel Xeon).", "rev-vdW-DF2 search for a saddle and its ends in our DFT code, with the learned potential PET-MAD choosing the steps, 2 runs (75 atoms): 682 to 1,786 s each on 16 vCPUs (AMD EPYC).", "rev-vdW-DF2 relaxation of a slab in our DFT code (72 atoms): 34 s on 16 vCPUs (AMD EPYC).", "rev-vdW-DF2 single point on a slab in our DFT code, with a search for lower electronic states, 3 runs (72 to 75 atoms): 25 to 534 s each on 16 vCPUs (AMD EPYC).", "r²SCAN+rVV10 single point on a slab in our DFT code, with a search for lower electronic states, 2 runs (72 to 75 atoms): 122 to 305 s each on 16 vCPUs (AMD EPYC, Intel Xeon).", "optB88-vdW single point on a slab in our DFT code, with a search for lower electronic states, 2 runs (72 to 75 atoms): 38 to 59 s each on 16 vCPUs (AMD EPYC).", "RPBE single point on a slab in our DFT code, with a search for lower electronic states, 2 runs (72 to 75 atoms): 29 to 40 s each on 16 vCPUs (AMD EPYC).", "searches for saddles and their ends with a learned potential, and not DFT (75 atoms): 39 s on one shared H100.", "rev-vdW-DF2 force constants of an adsorbate by finite differences in our DFT code (75 atoms): 400 s on 16 vCPUs (AMD EPYC)."]}